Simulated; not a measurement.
{"formula": "Sc2CSb", "space_group": "P6_3/mmc", "property": "plasma frequency and Fermi velocity", "method": {"name": "r²SCAN", "program": "The DFT code and BoltzTraP2 26.3.1", "known_error": "In our tests on 28 metals, its plasma frequencies missed the measured ones by 13% in the median and were mostly too high, most of all in the magnets Fe and FeSn, at 1.7 and 2.6 times the measured."}, "notes": ["BoltzTraP2 interpolated the bands from 840 irreducible k-points. The sums over the Fermi surface are at 300 K, without spin–orbit coupling. The plasma frequency is Drude's, unscreened. All electrons are taken to have one mean free path λ, which isn't calculated. Correlations that make electrons heavier are left out."], "values": {"plasma_frequency_eV": 4.52, "rms_fermi_velocity_1e5_m_per_s": 7.28, "resistivity_times_mean_free_path_1e-16_ohm_m2": 20.8, "lowest_plasma_frequency_eV": 1.3, "highest_plasma_frequency_eV": 5.46, "resistivity_times_mean_free_path_along_best_axis_1e-16_ohm_m2": 14.6, "resistivity_times_mean_free_path_along_worst_axis_1e-16_ohm_m2": 142}, "structure": {"cell": {"a": 3.42, "c": 14.209}, "sites": [["Sc", "4f", "1/3", "2/3", 0.5841], ["C", "2a", 0, 0, 0], ["Sb", "2c", "1/3", "2/3", 0.25]], "relaxed_in": "r²SCAN", "starting_structure": "a calculated one, made by putting other elements into a structure from the Materials Project or the Crystallography Open Database and relaxing it with the learned potential PET-OMat"}, "ground_state": {"method": "r²SCAN", "program": "dft", "energy_above_hull_meV_per_atom": 5, "magnetic_order": "none"}, "notes_on_the_results": {"notes": ["The plasma frequency is 5.46 eV in the ab plane and 1.30 along c, with a root mean square of 4.52. On their own k-mesh, these sums have 0.27 states per eV and atom at the Fermi level.", "The resistivity times λ is 14.6 × 10⁻¹⁶ Ω m² in the ab plane and 142 along c, with a harmonic mean of 20.8."]}, "run_times": {"this_property": ["r²SCAN single point with band energies, 5 runs (8 atoms, 432 k-points): from 12 s (bands at 72 k-points) to 30 s (bands at 320 k-points) on 4 vCPUs, summing to 93 s.", "r²SCAN single point with band energies, 2 runs (8 atoms, 432 k-points): 7 s (bands at 320 k-points) and 17 s (bands at 840 k-points) on 16 vCPUs.", "BoltzTraP2, band interpolation and Boltzmann transport, 4 runs (8 atoms, 5 bands): from 7 s (300 irreducible k-points) to 12 s (840 irreducible k-points) on 4 vCPUs (Intel Xeon), summing to 35 s.", "Together these used 15 vCPU-minutes."]}}